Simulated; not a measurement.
{"material": "amorphous SiO₂/largely crystalline HfO₂ with an oxide layer of 75% Sn and 25% Lu", "family": "dipole layers between amorphous silica and largely crystalline hafnia", "design": {"dopant": "Lu", "codopant": "Sn", "share": 75}, "added_cations_1e14_per_cm2": {"Lu": 1.81, "Sn": 5.44}, "method": "Learned potentials made this structure. NEP89 quenched the two films, and PET-MAD relaxed them, and then, with every mass set to 25 u, melted the middle of the stack at 5000 K, held it at 3200 K for 4.5 ps, cooled it to 1400 K in 9 ps and then to 100 K, and relaxed it. r²SCAN at 500 eV (PAW, Γ point, dipole correction) then relaxed it for up to 12 steps, towards 0.12 eV/Å. Atoms tagged 0 stayed where the potentials put them, and those tagged 2 moved as one body. The undoped stacks' and crystalline oxides' values were calculated beforehand in the DFT code, with the same PAW files. A threshold shift is the vacuum step of a blank, which is the same stack with a layer of HfO₂, less this stack's.", "check_against_measurements": "This method missed its check: for six elements, differences between mean shifts were 0.32 V off, where 0.25 was allowed and predicting no change gives 0.44. That supports a large change's direction, and not its size. The other quantities are unchecked. No measured shift was compared for Lu. No measured shift was compared for Sn.", "limits": "There is no silicon channel, gate metal or fixed charge, and the layer was put at the interface by hand. The potentials have no explicit long-range electrostatics. PET-MAD's energies favour large dipoles more than r²SCAN's do, so it probably exaggerates differences between layers. The slab's free faces can set its gap. The melt's height is fixed by an assumed volume for each oxide, which the added thickness mostly repeats.", "note": "This is one small glass. Its step scatters from glass to glass by 0.6 to 1.2 V, depending on the layer, so only the mean of many is a prediction. A state's shares are as the DFT code divides it among the atoms, and another division would give other shares.", "zero_of_the_shifts": "The blank only adds HfO₂ to HfO₂, which should shift nothing, yet its vacuum step lies 0.26 ± 0.05 V from that of the stack with no layer, for an unknown cause. So the zero of these shifts is unsure by about that much, and those from the blank were mostly more negative than the measured ones. This layer's mean shift is negative from the blank and positive from the stack with no layer, so the calculation doesn't show which way it moves a threshold.", "threshold_shift_of_all_cells_V": {"mean": -0.09, "standard_error": 0.071, "cells": 122, "mean_from_the_stack_with_no_layer": 0.162}, "r2SCAN": {"vacuum_step_hafnia_less_silica_eV": -1.999, "slab_gap_eV": 3.29, "highest_filled_state_shares": {"O": 0.96, "Si": 0.0, "Hf": 0.04, "Sn": 0.0, "Lu": 0.0}, "lowest_empty_state_shares": {"O": 0.57, "Si": 0.04, "Hf": 0.07, "Sn": 0.3, "Lu": 0.01}, "threshold_shift_V": 1.083, "largest_force_left_eV_per_angstrom": 0.057, "dopants": {"Lu": {"effective_coordination_number": 6.08, "oxygen_bond_angstrom": 2.277, "share_of_its_oxygens_on_Si": 0.25, "share_of_its_oxygens_on_Hf": 0.83}, "Sn": {"effective_coordination_number": 4.89, "oxygen_bond_angstrom": 2.033, "share_of_its_oxygens_on_Si": 0.46, "share_of_its_oxygens_on_Hf": 0.54}}, "Si_O_Si_bridges": 39, "oxygens_on_one_Si": 18, "O_O_bonds": 0}, "structure_from_the_learned_potentials": {"cell_angstrom": [10.5, 10.5, 30.0], "elements": "O O O O O O O O O O Si O O Si O Si O Si Si Si O O Si O Si Si O O O O O O O O O Si Si Si Si O O O O Si Si Si Si O O O O O O Si O Si Si Si O Si Si O O O Si O O O O O O O O O Hf O O Hf O O O O Hf Hf O Hf Hf O O O O O O O Hf Hf Hf O O O Hf O O O O Hf O O O O O Hf Hf O O O O Hf O O O Hf Hf O O Hf Hf O O O Hf O Hf O O Hf Hf O Hf O Hf O O O O Sn Sn O O O Sn O O O O Sn O Lu Sn O O O Lu O O Sn O", "tags": "11111101011001100110110011000111111010000000110010101101010001010100000021221212222211112112111112211221111222121222221121212211222221111121221111111111111111111111111", "positions_angstrom": [[1.074, 2.252, 11.898], [4.141, 4.56, 12.947], [9.108, 7.026, 14.218], [3.433, 5.249, 15.385], [10.143, 4.066, 10.735], [9.02, 2.232, 15.928], [4.453, 9.65, 7.105], [8.437, 4.484, 13.654], [8.537, 1.467, 6.657], [9.01, 6.23, 11.652], [3.195, 5.439, 11.953], [7.376, 3.233, 5.344], [0.946, 4.693, 7.346], [4.245, 4.048, 14.458], [5.934, 0.062, 10.905], [6.876, 3.673, 9.267], [5.668, 2.308, 6.869], [6.463, 0.659, 15.185], [0.705, 0.819, 12.561], [7.638, 4.477, 6.385], [7.57, 4.638, 10.328], [6.972, 2.118, 9.732], [7.037, 1.801, 6.129], [3.736, 7.984, 9.164], [1.111, 3.406, 10.762], [9.828, 10.076, 9.911], [4.227, 7.091, 6.758], [0.634, 2.072, 6.937], [2.06, 8.692, 7.239], [1.019, 2.029, 18.353], [0.702, 4.762, 18.514], [4.212, 6.179, 10.944], [7.192, 9.212, 12.753], [0.129, 10.443, 11.297], [2.056, 0.187, 13.238], [10.15, 5.696, 7.369], [9.354, 0.727, 15.231], [1.544, 3.213, 7.675], [5.978, 0.838, 9.516], [6.539, 0.26, 5.752], [0.088, 8.867, 9.071], [5.784, 6.479, 8.734], [7.687, 3.846, 7.883], [4.573, 2.698, 7.995], [6.95, 9.31, 11.173], [4.938, 7.174, 9.931], [0.469, 8.68, 7.489], [9.09, 5.178, 6.244], [8.361, 9.542, 10.389], [5.279, 3.87, 8.909], [6.072, 8.037, 10.689], [10.352, 9.984, 6.713], [2.561, 0.928, 16.552], [8.327, 6.036, 13.144], [9.738, 0.863, 8.844], [2.056, 2.35, 17.111], [5.798, 6.813, 7.127], [9.094, 5.228, 10.367], [4.536, 1.378, 8.951], [9.944, 0.983, 7.243], [3.575, 8.362, 7.575], [7.927, 10.459, 14.979], [6.461, 5.6, 6.298], [2.127, 6.336, 12.791], [6.073, 9.755, 6.968], [4.175, 7.917, 13.377], [9.519, 5.755, 8.862], [6.605, 8.215, 6.816], [3.15, 3.108, 7.334], [6.627, 10.364, 8.384], [1.504, 2.949, 9.262], [10.481, 7.232, 6.972], [4.666, 1.424, 22.839], [3.704, 2.543, 14.659], [1.163, 8.145, 24.228], [1.161, 9.399, 22.645], [1.005, 3.355, 16.293], [6.412, 5.561, 23.128], [0.495, 7.716, 17.41], [1.166, 6.674, 22.841], [6.412, 4.186, 24.598], [8.159, 9.401, 22.646], [9.913, 5.562, 23.128], [4.665, 2.894, 24.23], [6.342, 5.942, 20.949], [1.133, 1.048, 20.219], [9.657, 6.761, 16.05], [7.996, 10.286, 18.588], [8.162, 6.677, 22.838], [5.176, 10.383, 14.508], [2.881, 5.51, 20.987], [1.166, 4.148, 22.649], [5.984, 6.551, 18.252], [10.429, 2.751, 20.674], [6.382, 8.881, 17.552], [4.461, 6.372, 20.006], [4.631, 9.835, 20.271], [2.915, 1.746, 24.656], [2.912, 4.187, 24.607], [3.197, 3.494, 17.409], [6.795, 1.738, 18.497], [9.908, 1.748, 24.656], [2.915, 6.998, 24.656], [8.719, 2.327, 18.846], [3.565, 8.124, 20.096], [9.81, 3.446, 17.607], [5.695, 4.477, 15.158], [6.412, 9.438, 24.604], [8.163, 1.429, 22.83], [4.663, 6.676, 22.837], [2.923, 0.246, 20.956], [9.91, 0.311, 23.129], [4.58, 2.899, 20.627], [6.412, 6.995, 24.655], [9.913, 6.997, 24.654], [4.669, 9.4, 22.643], [4.66, 4.149, 22.647], [2.912, 0.312, 23.128], [6.662, 3.258, 17.236], [2.531, 2.77, 20.53], [1.162, 1.424, 22.845], [8.582, 3.6, 20.606], [4.664, 8.145, 24.228], [9.846, 0.196, 20.956], [2.913, 9.438, 24.597], [8.163, 2.895, 24.225], [1.99, 5.192, 16.966], [6.422, 0.134, 21.055], [8.163, 4.153, 22.643], [6.418, 1.744, 24.653], [8.162, 8.146, 24.229], [9.911, 4.189, 24.6], [6.415, 0.309, 23.128], [4.704, 4.375, 19.39], [2.728, 8.87, 15.626], [1.206, 4.38, 20.536], [8.134, 9.634, 20.589], [9.917, 5.239, 21.078], [1.163, 2.897, 24.233], [6.479, 8.462, 19.778], [2.914, 5.559, 23.133], [9.908, 9.439, 24.601], [9.078, 7.998, 19.838], [4.9, 1.357, 19.358], [8.373, 7.949, 17.22], [7.62, 6.618, 19.504], [9.827, 9.255, 18.002], [2.277, 4.446, 11.096], [6.27, 0.484, 16.827], [1.029, 9.906, 18.921], [6.017, 8.13, 13.883], [1.109, 6.292, 15.491], [5.99, 8.08, 15.84], [10.151, 10.349, 16.324], [6.773, 6.444, 13.218], [3.262, 0.451, 14.763], [6.563, 2.096, 14.517], [2.549, 8.612, 17.87], [7.565, 3.638, 15.211], [4.56, 9.441, 18.213], [10.125, 0.934, 13.806], [3.264, 6.361, 18.008], [5.106, 4.796, 17.279], [6.702, 2.824, 20.415], [8.419, 4.849, 19.026], [2.684, 7.226, 14.447], [8.966, 4.903, 16.386]]}, "structure_after_r2SCAN": {"cell_angstrom": [10.5, 10.5, 30.0], "elements": "O O O O O O O O O O Si O O Si O Si O Si Si Si O O Si O Si Si O O O O O O O O O Si Si Si Si O O O O Si Si Si Si O O O O O O Si O Si Si Si O Si Si O O O Si O O O O O O O O O Hf O O Hf O O O O Hf Hf O Hf Hf O O O O O O O Hf Hf Hf O O O Hf O O O O Hf O O O O O Hf Hf O O O O Hf O O O Hf Hf O O Hf Hf O O O Hf O Hf O O Hf Hf O Hf O Hf O O O O Sn Sn O O O Sn O O O O Sn O Lu Sn O O O Lu O O Sn O", "tags": "11111101011001100110110011000111111010000000110010101101010001010100000021221212222211112112111112211221111222121222221121212211222221111121221111111111111111111111111", "positions_angstrom": [[1.181, 2.284, 11.872], [4.14, 4.495, 12.775], [9.236, 7.071, 14.129], [3.643, 5.311, 15.207], [10.092, 3.992, 10.718], [9.202, 2.221, 15.786], [4.453, 9.65, 7.105], [8.623, 4.507, 13.505], [8.537, 1.467, 6.657], [9.111, 6.273, 11.564], [3.205, 5.452, 11.85], [7.376, 3.233, 5.344], [0.946, 4.693, 7.346], [4.39, 4.052, 14.283], [5.95, 0.064, 10.908], [6.876, 3.673, 9.267], [5.668, 2.308, 6.869], [6.639, 0.702, 14.987], [0.836, 0.824, 12.468], [7.638, 4.477, 6.385], [7.568, 4.647, 10.329], [6.971, 2.118, 9.729], [7.037, 1.801, 6.129], [3.736, 7.984, 9.164], [1.099, 3.43, 10.735], [9.864, 10.088, 9.888], [4.227, 7.091, 6.758], [0.634, 2.072, 6.937], [2.06, 8.692, 7.239], [1.239, 2.132, 18.115], [0.884, 4.857, 18.264], [4.265, 6.167, 10.894], [7.347, 9.229, 12.675], [0.217, 10.455, 11.235], [2.201, 0.186, 13.114], [10.15, 5.696, 7.369], [9.513, 0.706, 15.116], [1.544, 3.213, 7.675], [5.978, 0.838, 9.516], [6.539, 0.26, 5.752], [0.088, 8.867, 9.071], [5.784, 6.479, 8.734], [7.687, 3.846, 7.883], [4.573, 2.698, 7.995], [7.001, 9.331, 11.114], [4.96, 7.201, 9.913], [0.469, 8.68, 7.489], [9.09, 5.178, 6.244], [8.394, 9.574, 10.337], [5.279, 3.87, 8.909], [6.101, 8.055, 10.679], [10.352, 9.984, 6.713], [2.778, 0.968, 16.399], [8.468, 6.07, 13.055], [9.738, 0.863, 8.844], [2.309, 2.429, 16.88], [5.798, 6.813, 7.127], [9.102, 5.204, 10.338], [4.536, 1.378, 8.951], [9.944, 0.983, 7.243], [3.575, 8.362, 7.575], [8.083, 10.423, 14.917], [6.461, 5.6, 6.298], [2.208, 6.403, 12.707], [6.073, 9.755, 6.968], [4.328, 7.942, 13.229], [9.519, 5.755, 8.862], [6.605, 8.215, 6.816], [3.15, 3.108, 7.334], [6.627, 10.364, 8.384], [1.504, 2.949, 9.262], [10.481, 7.232, 6.972], [4.898, 1.651, 22.573], [3.884, 2.544, 14.543], [1.396, 8.372, 23.963], [1.393, 9.626, 22.38], [1.26, 3.41, 16.043], [6.644, 5.787, 22.862], [0.71, 7.779, 17.272], [1.398, 6.9, 22.575], [6.644, 4.413, 24.333], [8.392, 9.628, 22.38], [10.145, 5.789, 22.863], [4.897, 3.12, 23.964], [6.615, 6.119, 20.696], [1.351, 1.228, 19.992], [9.845, 6.789, 15.927], [8.205, 10.415, 18.312], [8.395, 6.903, 22.573], [5.352, 10.422, 14.327], [3.107, 5.698, 20.732], [1.398, 4.374, 22.383], [6.15, 6.712, 18.054], [10.645, 2.959, 20.41], [6.587, 9.029, 17.349], [4.73, 6.538, 19.779], [4.846, 10.026, 20.036], [3.147, 1.973, 24.39], [3.145, 4.414, 24.341], [3.424, 3.58, 17.228], [7.005, 1.872, 18.28], [10.141, 1.974, 24.39], [3.147, 7.224, 24.391], [8.922, 2.463, 18.644], [3.804, 8.285, 19.862], [10.066, 3.464, 17.364], [5.861, 4.463, 14.922], [6.645, 9.664, 24.338], [8.396, 1.656, 22.564], [4.896, 6.902, 22.571], [3.158, 0.441, 20.708], [10.143, 0.538, 22.864], [4.793, 3.083, 20.386], [6.644, 7.222, 24.39], [10.145, 7.224, 24.389], [4.901, 9.627, 22.378], [4.892, 4.375, 22.382], [3.145, 0.538, 22.863], [6.878, 3.391, 17.013], [2.745, 2.955, 20.281], [1.394, 1.651, 22.58], [8.786, 3.812, 20.35], [4.897, 8.372, 23.962], [10.054, 0.417, 20.706], [3.146, 9.665, 24.332], [8.395, 3.122, 23.959], [2.206, 5.273, 16.782], [6.651, 0.342, 20.782], [8.395, 4.38, 22.377], [6.65, 1.971, 24.387], [8.394, 8.372, 23.964], [10.144, 4.416, 24.334], [6.648, 0.535, 22.862], [4.935, 4.549, 19.15], [2.927, 8.934, 15.471], [1.423, 4.58, 20.287], [8.357, 9.846, 20.348], [10.148, 5.458, 20.81], [1.395, 3.124, 23.967], [6.724, 8.63, 19.562], [3.146, 5.786, 22.867], [10.14, 9.665, 24.335], [9.338, 8.204, 19.677], [5.104, 1.53, 19.123], [8.548, 7.909, 17.186], [7.876, 6.826, 19.206], [10.067, 9.302, 17.881], [2.191, 4.561, 11.006], [6.406, 0.638, 16.622], [1.259, 10.025, 18.758], [6.162, 8.138, 13.751], [1.278, 6.354, 15.337], [6.182, 8.128, 15.695], [10.347, 10.327, 16.173], [6.906, 6.432, 13.161], [3.44, 0.46, 14.606], [6.838, 2.092, 14.248], [2.766, 8.699, 17.729], [7.746, 3.644, 15.029], [4.78, 9.586, 17.992], [10.261, 0.92, 13.702], [3.465, 6.469, 17.793], [5.314, 4.951, 17.044], [6.912, 3.001, 20.174], [8.604, 5.034, 18.779], [2.849, 7.285, 14.31], [9.197, 4.919, 16.171]]}, "run_times": ["melt and quench of 2 cells with the learned potential PET-MAD, 64 runs (167 atoms): 2,305 to 6,877 s each on 4 vCPUs (AMD EPYC, Intel Xeon).", "r²SCAN relaxation, 128 runs (167 atoms): 154 to 1,148 s each on 16 vCPUs (AMD EPYC, Intel Xeon).", "HSE06 single point, 4 runs (167 atoms): 559 to 958 s each on 16 vCPUs (AMD EPYC, Intel Xeon)."]}